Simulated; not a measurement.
{"formula": "TiSn3O8", "space_group": "Immm", "property": "core-level shift in X-ray photoemission", "of": {"line": "O 1s", "reference": "IrO₂, in space group 136"}, "method": {"name": "r²SCAN without spin–orbit coupling, with a core electron taken out of one atom in a supercell of 48 atoms, and the valence electrons relaxed (ΔSCF). Our own script subtracts the reference crystal's result", "program": "VASP 6.6.1, with our DFT code and pydefect 0.10.1 for a charged supercell's images", "known_error": "In our tests on 16 lines of oxides with a gap, 11 shifts were 0.4 to 1.5 eV above the measured ones, by 1.1 on average, and the others, which were Ti's and those of the narrow-gap Bi₂O₂Se, were up to 0.8 below them."}, "notes": ["The hole leaves the supercell charged. The screening part includes a correction of +0.54 eV for its periodic images, with the electrons' permittivity of 4.3 to 5.1 that our DFT code gives in r²SCAN.", "Counted from the valence band's top, as the known error's measurements of such crystals are too, a shift tells as much of that top as of the atom's charge. Counted from the Fermi level, as most spectra are, the line would lie higher by up to that top's real distance from the conduction band. The top is r²SCAN's, whose error differs between kinds of state, so a small shift between two crystals with unlike tops may be the functional's.", "The sites of O are numbered as the structure lists them, and a value without a site is the mean over its atoms.", "A positive shift is a higher binding energy than the reference's. The initial-state part is from the level's depth in the ground state, and the screening part is positive where the hole is screened less well than in the reference. Satellites, vibrations and surfaces are left out.", "The level's depth is from the crystal's own cell, and the screening part from two runs of the supercell with the same settings, with the hole and without. There the hole's atom is a species of its own, and the others may have softer PAW files.", "The reference was calculated at its measured structure.", "The remaining notes are on the crystal's structure and ground state.", "The gap in r²SCAN is typically 20 to 30% too narrow, by our tests."], "structure": {"cell": {"a": 6.291, "b": 6.669, "c": 6.681}, "sites": [["Ti", "2a", 0, 0, 0], ["Sn", "2b", 0, 0.5, 0.5], ["Sn", "4f", 0.2492, 0.5, 0], ["O", "4g", 0, 0.2997, 0], ["O", "4h", 0, 0.1964, 0.5], ["O", "8m", 0.2392, 0, 0.1906]], "relaxed_in": "r²SCAN", "starting_structure": "an ordered model of a disordered alloy, made by putting other elements into a structure from the Materials Project or the Crystallography Open Database and relaxing it with the learned potential PET-OMat"}, "values": {"binding_energy_from_the_valence_band_top_eV": 528.4, "binding_energy_shift_eV": -1.6, "initial_state_part_eV": -3.08, "screening_part_eV": 1.48, "binding_energy_from_the_valence_band_top_by_site_eV": {"O1": 528.38, "O2": 528.63, "O3": 528.3}, "binding_energy_shift_by_site_eV": {"O1": -1.62, "O2": -1.37, "O3": -1.7}, "initial_state_part_by_site_eV": {"O1": -3.06, "O2": -3.01, "O3": -3.12}, "screening_part_by_site_eV": {"O1": 1.44, "O2": 1.64, "O3": 1.42}, "counted_from": "the valence band's top", "reference_counted_from": "the Fermi level"}, "ground_state": {"method": "r²SCAN", "program": "our DFT code", "energy_above_hull_meV_per_atom": 28, "magnetic_order": "none"}, "run_times": {"this_property": ["Our DFT code, r²SCAN DFPT permittivity and Born charges with their ground state (12 atoms, 5×5×5 k-mesh, further k-points of its own for the field's response): 16 s on 16 vCPUs (AMD EPYC).", "pydefect, image-charge correction: 2 s on 4 vCPUs (AMD EPYC).", "Its runs, timed or not, include those on its reference."]}}